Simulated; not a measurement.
{"subject": "A step of wet etching: the Si–O bond of Si(OH)₂F–OSiH₃, attacked in water by OH⁻, with 4 further water molecules", "context": "The cluster is a free molecule that stands for one site of SiO₂, with no lattice to hold it. The etchant is met in TMAH, KOH and ammonia baths. Clusters and etchants are crossed systematically, so this needn't be a workable etch, and one step's rate isn't a film's etch rate.", "cluster_smiles": "O[Si:1](O)(F)[O:2][SiH3]", "etchant_smiles": "[OH-:3]", "numbered_atoms": "1 is the centre, 2 leaves it, and 3 or an atom like it attacks. Protons on N, O, S and halogens are free to move, so the names are of the starting forms.", "total_charge": -1, "method": {"search": "A learned potential (OrbMol-v2), with a correction for the solvent that we fitted to DFT, searched at random for the complexes, intermediates and saddles, with protons passing directly or by way of the other molecules. It kept only paths on which the named etchant breaks the named bond, though a water may bind the centre too, and which leave the cluster's other bonds whole. So an attack by another of the molecules, on another bond or on a capping group may be faster. Most of that search ran on a quicker network that we taught to copy the potential, which then refined the lowest. All structures are closed shells, so no path by way of radicals, or of the solid's own electrons and holes, was searched.", "structures_and_vibrations": "B3LYP-D4 in PySCF, in a C-PCM continuum of water with SMD's radii (but at least 2 Å for metals), then converged the lowest candidates, followed each saddle downhill to both its ends by relaxations in short steps, and gave the vibrations, by differences of its forces. Its basis is def2-SVP on H to F, and def2-TZVP on heavier atoms without the main groups' f functions, with diffuse functions on N, chalcogens and halogens. Every structure, vibration and energy here is from DFT or beyond. ", "energies": "Final energies are single points by PySCF, in the def2-TZVPD basis with density fitting, in SMD's continuum of water at 25 °C, with SMD18's radii for Br and I and at least 2 Å for each metal. Elements past Kr have def2's scalar-relativistic core potentials, and there is no other relativity, no spin–orbit coupling and no counterpoise correction. The second continuum is C-PCM, with 1.2 times the van der Waals radii (1.32 Å for H, and at least 2.4 Å for metals) and no surface tensions. The values in a vacuum are on the same structures. There most ions with two or more negative charges don't bind their last electrons, which only the basis holds in. CCSD(T) is a composite estimate of its basis limit in a vacuum, with ωB97M-V's solvation energy added: Hartree–Fock in quadruple zeta, MP2's correlation extrapolated from triple and quadruple zeta (both by PySCF), and Psi4's DLPNO-CCSD(T) less its local MP2 in triple zeta, with its normal cut-offs, but for a tight one on pairs and looser ones on triples. The bases are jun-cc-pV(n+d)Z for H, B to F and Al to Cl, cc-pwCVnZ for the d block, and aug-cc-pwCVnZ less its highest diffuse shell for the heavier p block, with core potentials from Cu on. The d block's outer cores and the heavier p block's d shells are correlated, and other cores are frozen. On 14 small reactions of ours, the local approximation was 0.014 eV (0.6% of their mean size) from canonical CCSD(T) on average, and at most 0.04 eV (3%), and bound every complex a little too weakly.", "charges_and_bond_orders": "Charges, Wiberg's bond orders (both in intrinsic atomic orbitals) and frontier levels are ωB97M-V's in SMD. Atoms are numbered by their lines in that point's own structure, and angles are in degrees.", "free_energies": "A free energy adds to each method's energy the zero-point and thermal terms of a rigid rotor and harmonic oscillator, with Grimme's free-rotor entropy for soft modes, at 1 mol/L. Each state is the lowest arrangement that was found for it, with no symmetry number or entropy of conformers, so values are for one bond. Changes of conformer and of hydrogen bonds, the moves of protons away from an intermediate's centre or within the reactants' and products' complexes, and a metal's uptake of water are all taken to be fast.", "barriers_and_rates": "The barrier is the largest rise in free energy along the path, from the separate reactants, their complex, or any intermediate that is reached before that rise's top. B3LYP-D4, with estimated thermal terms, judges which minima off the path are so reached. But where such a minimum seemed deep enough to raise the barrier, and its way in lay within about 30 kJ/mol of that top, ωB97M-V at 25 °C settles it for all methods. Every method's barrier is along the path that is lowest by ωB97M-V, which needn't be its own lowest. Rates are Eyring's, with no tunnelling or recrossing. The continuum is that of pure water at 25 °C at every temperature, which is a rough stand-in for a hot or concentrated bath, and its own entropy is counted in the energy. Bringing molecules together costs a gas's entropy here, so a barrier from the separate reactants probably grows too fast with temperature, by roughly 15 kJ/mol in 100 K, and these rates give no reliable activation energy."}, "known_errors": "These calculations missed their check against measurements, in every method. On 31 measured rates of molecules in water, ωB97M-V's barriers are 13 kJ/mol (17%) off on average, which is over a hundredfold in rate. It orders 49 of 53 clearly different pairs of molecules' rates rightly, but its differences are about as far off as the measured ones are large. Against 19 etch rates of Si, Ge and their compounds, each taken as one site's barrier, it's 27 kJ/mol (30%) off, and orders only 16 of 21 clear pairs rightly, so it doesn't predict selectivities. Its 22 activation energies are 30 kJ/mol (51%) too low on average. No molecule tested an oxidation, fluoride's attack on Si, or any bond of Si or Ge but Si–O, and nothing tested HfO₂, ZrO₂, a low-k film or any III–V compound but AlN. For Si–O bonds, ωB97M-V's barriers are 13 kJ/mol (19%) too high on average for four methylsiloxanes with H₃O⁺ and OH⁻, but 30 (30%) too low against six etch rates of silica. Water's own path also runs in such a bath, so a barrier above water's doesn't mean that this etchant slows the step. In our own tests, three new searches in place of the one, with an earlier and less thorough way of following them up, moved 102 barriers by 4 kJ/mol (6%) on average, 13 of them by over 10, and by at most 26. Converging and vibrating the structures again in a triple-zeta basis on every atom moved 21 smaller cases' barriers by 1.2 kJ/mol (1.4%) on average, and by at most 4. The forces leave out the grid's response. Adding it, on a finer grid, moved 34 structures' free energies by 0.3 kJ/mol on average (0.4% of a typical barrier), and by at most 3.", "separate_reactants": {"about": "The zero of every level is the cluster alone at 1 mol/L, and the etchant together with its waters at 1 mol/L, each in the continuum. The etchant's waters are arranged as in a further search, for forms with fewer hydrogen bonds, whose softer vibrations lower the free energy. ", "cluster": {"centre": "Si2", "centre's_charge": 2.03, "centre's_neighbours": [{"atoms": "Si2–O5", "group": "O(Si), which leaves", "length_ang": 1.601, "bond_order": 0.75, "charge": -1.02, "hydrogen_bonds_accepted": 0}, {"atoms": "Si2–O1", "group": "OH", "length_ang": 1.622, "bond_order": 0.77, "charge": -0.91, "hydrogen_bonds_accepted": 0, "angle_from_the_leaving_atom": 113}, {"atoms": "Si2–O3", "group": "OH", "length_ang": 1.62, "bond_order": 0.77, "charge": -0.91, "hydrogen_bonds_accepted": 0, "angle_from_the_leaving_atom": 109}, {"atoms": "Si2–F4", "group": "F", "length_ang": 1.611, "bond_order": 0.62, "charge": -0.59, "hydrogen_bonds_accepted": 0, "angle_from_the_leaving_atom": 107}], "highest_filled_eV": -11.373, "lowest_empty_eV": 0.613, "imaginary_modes_counted_as_real_per_cm": ["38i"]}, "etchant_with_its_waters": {"molecules": "OH⁻ + 4 H₂O", "highest_filled_eV": -9.997}}, "mechanism": "associative: the centre takes a new group, and the bond breaks afterwards", "lowest_path_found": [{"point": "the reactants' complex", "molecules": "Si₂H₄O₃F⁻ + 5 H₂O", "free_energy_at_25_C_kJ_per_mol": {"ωB97M-V": -27.6, "PBE0-D3(BJ)": -32.9, "r²SCAN-D4": -32.3, "LC-ωPBE-D3(BJ)": -24.9, "CCSD(T)": -24.1, "ωB97M-V in C-PCM": -31.7}, "energy_without_thermal_terms_by_ωB97M-V_kJ_per_mol": -102.0, "centre": "Si2", "centre's_charge": 1.93, "centre's_neighbours": [{"atoms": "Si2–O5", "group": "O(Si), which leaves", "length_ang": 1.64, "bond_order": 0.69, "charge": -1.02, "hydrogen_bonds_accepted": 0}, {"atoms": "Si2–O1", "group": "OH", "length_ang": 1.635, "bond_order": 0.76, "charge": -0.95, "hydrogen_bonds_accepted": 0, "angle_from_the_leaving_atom": 109}, {"atoms": "Si2–O3", "group": "O", "length_ang": 1.581, "bond_order": 0.94, "charge": -1.05, "hydrogen_bonds_accepted": 3, "angle_from_the_leaving_atom": 114}, {"atoms": "Si2–F4", "group": "F", "length_ang": 1.628, "bond_order": 0.59, "charge": -0.6, "hydrogen_bonds_accepted": 0, "angle_from_the_leaving_atom": 102}], "imaginary_modes_counted_as_real_per_cm": ["16i"]}, {"point": "saddle 1", "what": "Between the two ends of its descents, Si2–O11 forms, H12 moves from O9 to O1 and H24 moves from O11 to O9.", "unstable_mode_per_cm": "125i", "that_mode_mostly_changes": ["Si2–O11", "O9–H24"], "free_energy_at_25_C_kJ_per_mol": {"ωB97M-V": 32.7, "PBE0-D3(BJ)": 30.2, "r²SCAN-D4": 26.2, "LC-ωPBE-D3(BJ)": 36.6, "CCSD(T)": 41.7, "ωB97M-V in C-PCM": 18.8}, "energy_without_thermal_terms_by_ωB97M-V_kJ_per_mol": -47.6, "centre": "Si2", "centre's_charge": 1.92, "centre's_neighbours": [{"atoms": "Si2–O5", "group": "O(Si), which leaves", "length_ang": 1.653, "bond_order": 0.68, "charge": -1.03, "hydrogen_bonds_accepted": 0}, {"atoms": "Si2–O1", "group": "OH", "length_ang": 1.642, "bond_order": 0.77, "charge": -0.96, "hydrogen_bonds_accepted": 0, "angle_from_the_leaving_atom": 119}, {"atoms": "Si2–O3", "group": "OH", "length_ang": 1.65, "bond_order": 0.74, "charge": -0.93, "hydrogen_bonds_accepted": 0, "angle_from_the_leaving_atom": 118}, {"atoms": "Si2–F4", "group": "F", "length_ang": 1.672, "bond_order": 0.52, "charge": -0.64, "hydrogen_bonds_accepted": 0, "angle_from_the_leaving_atom": 94}, {"atoms": "Si2–O11", "group": "OH₂", "length_ang": 2.127, "bond_order": 0.28, "charge": -0.76, "hydrogen_bonds_accepted": 0, "angle_from_the_leaving_atom": 84}], "other_changing_bonds": [{"atoms": "O9–H12", "length_ang": 1.629, "bond_order": 0.15}, {"atoms": "O9–H24", "length_ang": 1.461, "bond_order": 0.24}, {"atoms": "O11–H24", "length_ang": 1.051, "bond_order": 0.61}]}, {"point": "intermediate 1", "what": "an adduct", "molecules": "Si₂H₆O₄F⁻ + 4 H₂O", "free_energy_at_25_C_kJ_per_mol": {"ωB97M-V": -21.6, "PBE0-D3(BJ)": -15.4, "r²SCAN-D4": -20.5, "LC-ωPBE-D3(BJ)": -14.8, "CCSD(T)": -14.5, "ωB97M-V in C-PCM": -28.0}, "energy_without_thermal_terms_by_ωB97M-V_kJ_per_mol": -113.6, "centre": "Si2", "centre's_charge": 1.89, "centre's_neighbours": [{"atoms": "Si2–O5", "group": "O(Si), which leaves", "length_ang": 1.756, "bond_order": 0.53, "charge": -1.02, "hydrogen_bonds_accepted": 1}, {"atoms": "Si2–O1", "group": "OH", "length_ang": 1.695, "bond_order": 0.66, "charge": -0.9, "hydrogen_bonds_accepted": 1, "angle_from_the_leaving_atom": 90}, {"atoms": "Si2–O3", "group": "OH", "length_ang": 1.683, "bond_order": 0.69, "charge": -0.91, "hydrogen_bonds_accepted": 0, "angle_from_the_leaving_atom": 90}, {"atoms": "Si2–F4", "group": "F", "length_ang": 1.749, "bond_order": 0.47, "charge": -0.67, "hydrogen_bonds_accepted": 0, "angle_from_the_leaving_atom": 178}, {"atoms": "Si2–O8", "group": "OH", "length_ang": 1.681, "bond_order": 0.68, "charge": -0.9, "hydrogen_bonds_accepted": 1, "angle_from_the_leaving_atom": 94}]}, {"point": "saddle 2", "what": "Between the two ends of its descents, Si2–O5 breaks.", "unstable_mode_per_cm": "84i", "that_mode_mostly_changes": ["Si2–O5"], "free_energy_at_25_C_kJ_per_mol": {"ωB97M-V": 15.2, "PBE0-D3(BJ)": 17.6, "r²SCAN-D4": 11.5, "LC-ωPBE-D3(BJ)": 23.2, "CCSD(T)": 22.4, "ωB97M-V in C-PCM": 11.5}, "energy_without_thermal_terms_by_ωB97M-V_kJ_per_mol": -69.3, "centre": "Si2", "centre's_charge": 1.95, "centre's_neighbours": [{"atoms": "Si2–O5", "group": "O(Si), which leaves", "length_ang": 2.408, "bond_order": 0.19, "charge": -1.05, "hydrogen_bonds_accepted": 2}, {"atoms": "Si2–O1", "group": "OH", "length_ang": 1.635, "bond_order": 0.75, "charge": -0.91, "hydrogen_bonds_accepted": 1, "angle_from_the_leaving_atom": 85}, {"atoms": "Si2–O3", "group": "OH", "length_ang": 1.639, "bond_order": 0.76, "charge": -0.9, "hydrogen_bonds_accepted": 0, "angle_from_the_leaving_atom": 84}, {"atoms": "Si2–F4", "group": "F", "length_ang": 1.635, "bond_order": 0.57, "charge": -0.62, "hydrogen_bonds_accepted": 0, "angle_from_the_leaving_atom": 175}, {"atoms": "Si2–O8", "group": "OH", "length_ang": 1.652, "bond_order": 0.71, "charge": -0.88, "hydrogen_bonds_accepted": 1, "angle_from_the_leaving_atom": 79}]}, {"point": "the products' complex", "molecules": "SiH₃O₃F + SiH₃O⁻ + 4 H₂O", "free_energy_at_25_C_kJ_per_mol": {"ωB97M-V": -15.6, "PBE0-D3(BJ)": -24.7, "r²SCAN-D4": -27.8, "LC-ωPBE-D3(BJ)": -12.0, "CCSD(T)": -12.1, "ωB97M-V in C-PCM": -24.9}, "energy_without_thermal_terms_by_ωB97M-V_kJ_per_mol": -94.2, "centre": "Si2", "centre's_charge": 1.98, "centre's_neighbours": [{"atoms": "Si2–O5", "group": "O(Si), which leaves", "length_ang": 3.597, "bond_order": 0, "charge": -1.02, "hydrogen_bonds_accepted": 3}, {"atoms": "Si2–O1", "group": "OH", "length_ang": 1.613, "bond_order": 0.81, "charge": -0.96, "hydrogen_bonds_accepted": 0}, {"atoms": "Si2–O3", "group": "OH", "length_ang": 1.623, "bond_order": 0.78, "charge": -0.95, "hydrogen_bonds_accepted": 0}, {"atoms": "Si2–F4", "group": "F", "length_ang": 1.618, "bond_order": 0.6, "charge": -0.6, "hydrogen_bonds_accepted": 0}, {"atoms": "Si2–O7", "group": "OH", "length_ang": 1.631, "bond_order": 0.75, "charge": -0.93, "hydrogen_bonds_accepted": 1}]}], "barrier": {"at_25_C_kJ_per_mol": {"ωB97M-V": 60.3, "PBE0-D3(BJ)": 63.0, "r²SCAN-D4": 58.5, "LC-ωPBE-D3(BJ)": 61.5, "CCSD(T)": 65.8, "ωB97M-V in C-PCM": 50.5}, "range_over_the_methods_kJ_per_mol": 15.3, "that_range_as_percent_of_ωB97M-V's_barrier": 25, "by_ωB97M-V_it_runs": "from the reactants' complex to saddle 1", "its_parts_by_ωB97M-V_kJ_per_mol": {"energy_in_a_vacuum": 71.7, "the_continuum": -17.3, "zero_point_energy": -1.8, "thermal_enthalpy": -6.3, "minus_T_times_entropy": 14.0}, "the_same_rise_by_the_structures'_B3LYP-D4_kJ_per_mol": 72.0}, "rates": [{"celsius": 25, "barrier_by_ωB97M-V_kJ_per_mol": 60.3, "log10_of_the_rate_per_second_with_1_mol_per_L_of_etchant": {"ωB97M-V": 2.2, "PBE0-D3(BJ)": 1.7, "r²SCAN-D4": 2.5, "LC-ωPBE-D3(BJ)": 2.0, "CCSD(T)": 1.3, "ωB97M-V in C-PCM": 3.9}, "log10_of_the_dilute_rate_constant_from_the_separate_reactants_by_ωB97M-V_L_per_mol_s": 7.1}, {"celsius": 80, "barrier_by_ωB97M-V_kJ_per_mol": 62.1, "log10_of_the_rate_per_second_with_1_mol_per_L_of_etchant": {"ωB97M-V": 3.7, "PBE0-D3(BJ)": 3.3, "r²SCAN-D4": 4.0, "LC-ωPBE-D3(BJ)": 3.5, "CCSD(T)": 2.9, "ωB97M-V in C-PCM": 5.1}}], "net_reaction": {"about": "That bond's reaction with the neutral reagent, between separate molecules in the continuum with no explicit water, each at 1 mol/L but for water, which is pure. Against eight measured equilibria, ωB97M-V's net reactions are 28 kJ/mol (109%) too favourable for the four in which HF replaces a borate's OH, and 6 (47%) off on average for the rest.", "smiles": "O + O[Si](O)(F)O[SiH3] >> O[SiH3] + O[Si](O)(O)F", "free_energy_at_25_C_kJ_per_mol": {"ωB97M-V": 3.5, "PBE0-D3(BJ)": 3.8, "r²SCAN-D4": 2.5, "LC-ωPBE-D3(BJ)": 5.3, "CCSD(T)": 6.0, "ωB97M-V in C-PCM": 4.3}, "energy_without_thermal_terms_by_ωB97M-V_kJ_per_mol": 18.3}, "other_saddles_or_held_points": {"about": "These are the structures' own B3LYP-D4 energies, with no thermal terms, above the reactants' complex. None is on the paths above.", "list": [{"between": ["intermediate 1", "an adduct"], "is_a_saddle": true, "energy_kJ_per_mol": 70.2, "changing_bonds_ang": ["O–H 1.06", "O–H 1.22", "O–H 1.20", "O–H 1.45"]}, {"between": ["an adduct", "a side reaction's product"], "is_a_saddle": true, "energy_kJ_per_mol": 74.5, "changing_bonds_ang": ["O–Si 1.99", "O–H 1.18", "O–H 1.24"]}, {"between": ["the reactants' complex", "an adduct"], "is_a_saddle": true, "energy_kJ_per_mol": 87.7, "changing_bonds_ang": ["Si–O 2.19", "O–H 1.11", "O–H 1.33"]}]}, "starts_in_the_search": 9549, "series": ["Si–OSiH₃, with OH or F on the centre, in which what changes is the number of F groups on the centre", "Si(OH)₂F–OSiH₃ with each etchant"], "structures_ang": {"the separate cluster": ["O -0.941 -0.602 2.108", "Si -0.196 0.343 1.020", "O 1.367 0.497 1.417", "F -0.907 1.789 1.046", "O -0.298 -0.211 -0.478", "Si 0.208 -0.415 -2.037", "H -1.900 -0.738 2.070", "H 1.624 0.772 2.311", "H -0.472 0.583 -2.893", "H -0.159 -1.785 -2.459", "H 1.676 -0.231 -2.105"], "the reactants' complex": ["O -1.469 1.467 1.236", "Si 0.151 1.296 1.105", "O 0.680 -0.194 1.104", "F 0.730 2.131 2.377", "O 0.688 2.188 -0.162", "Si 0.836 2.305 -1.791", "O -2.849 -0.722 0.503", "O 3.221 -0.815 1.635", "O 0.709 -1.466 -1.225", "O -1.807 -0.843 -2.064", "O -0.924 -2.163 1.884", "H -2.029 0.683 0.973", "H -2.553 -0.789 -0.437", "H 1.860 1.351 -2.286", "H -0.460 2.007 -2.452", "H 1.252 3.688 -2.119", "H -2.270 -1.358 0.985", "H 3.330 -0.733 2.593", "H 2.269 -0.564 1.465", "H 1.436 -1.108 -1.756", "H 0.750 -0.974 -0.353", "H -1.790 0.055 -2.428", "H -0.864 -1.040 -1.827", "H -0.277 -1.445 1.619", "H -0.619 -2.959 1.423"], "saddle 1": ["O 0.869 2.010 -0.858", "Si 1.535 0.583 -1.321", "O 0.680 -0.558 -2.150", "F 2.225 1.212 -2.708", "O 2.980 0.133 -0.655", "Si 3.495 -0.619 0.715", "O -3.115 1.204 1.143", "O -3.456 -1.021 -0.344", "O -0.594 1.732 1.300", "O -1.001 -2.099 -0.580", "O 0.698 -0.228 0.459", "H 0.308 2.029 -0.024", "H 0.079 -1.160 -1.662", "H 4.974 -0.705 0.596", "H 3.179 0.157 1.937", "H 2.964 -1.997 0.837", "H -3.541 1.981 0.750", "H -3.786 -0.743 -1.212", "H -3.342 -0.176 0.173", "H -0.277 2.111 2.132", "H -2.126 1.450 1.228", "H -1.038 -3.063 -0.489", "H -1.935 -1.763 -0.505", "H 0.133 0.518 0.936", "H 0.094 -0.987 0.302"], "intermediate 1": ["O -0.466 1.208 1.630", "Si -0.914 1.130 -0.003", "O -1.105 2.520 -0.932", "F -2.590 1.239 0.484", "O 0.781 1.053 -0.453", "Si 1.669 1.867 -1.557", "O 0.205 -1.374 2.590", "O -1.265 -0.377 -0.662", "O -1.941 -2.362 1.082", "O 0.721 -2.053 -1.704", "O 2.086 -1.163 0.518", "H -1.235 1.338 2.204", "H -2.007 2.869 -0.922", "H 1.838 3.303 -1.213", "H 3.019 1.243 -1.583", "H 1.100 1.777 -2.928", "H 0.037 -0.433 2.363", "H -0.518 -0.843 -1.099", "H -1.799 -1.628 0.433", "H 1.524 -1.405 1.288", "H -2.806 -2.183 1.481", "H 1.311 -1.865 -0.933", "H 1.209 -1.724 -2.474", "H 1.699 -0.301 0.233", "H -0.551 -1.837 2.161"], "saddle 2": ["O -0.886 -1.033 1.195", "Si -1.351 -0.844 -0.362", "O -1.234 -2.144 -1.354", "F -2.971 -0.876 -0.146", "O 1.009 -0.639 -0.799", "Si 1.845 -0.757 -2.180", "O 1.643 1.548 0.782", "O -1.290 0.678 -1.001", "O 1.676 -1.896 1.388", "O -0.666 1.503 2.495", "O -2.283 2.760 0.574", "H 0.031 -1.360 1.383", "H -0.338 -2.402 -1.615", "H 1.462 -1.984 -2.950", "H 1.612 0.403 -3.093", "H 3.317 -0.837 -1.943", "H 0.889 1.596 1.406", "H -0.379 0.955 -1.193", "H 2.219 -1.311 1.937", "H -2.028 2.054 -0.061", "H 1.609 -1.435 0.499", "H -1.278 2.025 1.930", "H -0.807 0.583 2.190", "H -3.237 2.647 0.703", "H 1.434 0.767 0.213"], "the products' complex": ["O 0.373 0.879 1.669", "Si 1.874 0.877 1.079", "O 2.222 2.132 0.111", "F 2.874 1.084 2.333", "O -1.321 -0.715 0.635", "Si -2.813 -0.932 1.224", "O 2.269 -0.530 0.355", "O 0.325 2.650 -1.696", "O 0.580 -2.524 0.736", "O 1.693 -0.638 -2.438", "O -0.888 0.226 -1.769", "H -0.337 0.249 1.271", "H 1.540 2.367 -0.580", "H -3.143 0.046 2.305", "H -3.861 -0.778 0.170", "H -2.993 -2.295 1.810", "H 1.706 -1.337 0.556", "H -0.196 1.806 -1.738", "H -0.296 3.317 -1.365", "H 0.594 -2.911 1.624", "H -0.222 -1.915 0.722", "H 2.047 -0.609 -1.526", "H 0.754 -0.379 -2.311", "H -1.107 -0.151 -0.857", "H -1.672 0.080 -2.319"]}, "run_times": ["search by a learned potential (OrbMol-v2) plus a model of solvation (25 atoms): 528 s on 32 vCPUs (AMD EPYC).", "convergence of saddles, with the descents to their ends, by B3LYP-D4 in C-PCM water, in PySCF, 7 runs (25 atoms): 75 to 1,055 s each on 8 vCPUs (AMD EPYC, Intel Xeon).", "relaxation of the lowest candidates by B3LYP-D4 in C-PCM water, in PySCF, 3 runs (25 atoms): 305 to 657 s each on 8 vCPUs (AMD EPYC).", "vibrations by B3LYP-D4 in C-PCM water, in PySCF, 5 runs (25 atoms): 662 to 977 s each on 16 vCPUs (AMD EPYC, Intel Xeon).", "def2-TZVPD single points in PySCF, in four functionals in SMD water, and in ωB97M-V also in C-PCM and a vacuum, 14 runs (3 to 25 atoms): 18 to 983 s each on 4 vCPUs (AMD EPYC, Intel Xeon).", "search by a learned potential (OrbMol-v2) plus a model of solvation, 2 runs (11 to 14 atoms): 97 to 384 s each on 16 vCPUs (AMD EPYC).", "relaxation of the lowest candidates by B3LYP-D4 in C-PCM water, in PySCF, 5 runs (3 to 14 atoms): 17 to 236 s each on 4 vCPUs (AMD EPYC).", "vibrations by B3LYP-D4 in C-PCM water, in PySCF, 5 runs (3 to 14 atoms): 7 to 258 s each on 4 vCPUs (AMD EPYC, Intel Xeon).", "search by a learned potential (OrbMol-v2) plus a model of solvation, with no result as it stopped with an error: 64 s on 16 vCPUs (AMD EPYC).", "search by a learned potential (OrbMol-v2) plus a model of solvation, 3 runs (3 to 8 atoms): 10 to 142 s each on 4 vCPUs (AMD EPYC)."]}